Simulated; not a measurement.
{"formula": "Th2NBr3", "space_group": "C2/m", "property": "effective masses", "method": {"name": "r²SCAN+rVV10 without spin–orbit coupling or phonons, as the bare bands' conductivity masses, averaged over each edge's carriers at 300 K", "program": "The DFT code and BoltzTraP2 26.3.1"}, "notes": ["A carrier's mass is the harmonic mean over directions.", "The distance to the next band is the least at one k-point, among the states within 0.1 eV of the edge.", "The moments are held in their order, which a real crystal may have lost at 300 K. Another order, even of nearly the same energy, can halve or double a heavy mass.", "In reality an actinide's 5f bands are much changed by spin–orbit coupling and by correlation, which are left out, so the figures for any edge that is made of them are only a rough guide.", "Coordinates of k are in the reciprocal axes of the conventional cell.", "The remaining notes are on the crystal's structure and ground state.", "r²SCAN+rVV10 can choose the wrong magnetic order, or give one to a crystal that really has none."], "caution": "Some of these results are doubtful; see the notes after them.", "structure": {"cell": {"a": 16.978, "b": 4.063, "c": 10.924, "beta": 119.65}, "sites": [["Th", "4i", 0.0855, 0, 0.448], ["Th", "4i", 0.3766, 0, 0.2338], ["N", "4i", 0.074, 0, 0.6533], ["Br", "4i", 0.164, 0, 0.0095], ["Br", "4i", 0.257, 0, 0.3722], ["Br", "4i", 0.4558, 0, 0.7954]], "relaxed_in": "r²SCAN+rVV10", "starting_structure": "a calculated one from the Alexandria database"}, "values": {"electron_mass_mₑ": 3.0, "electron_masses_by_direction_mₑ": {"at 23° from the normal to the ab plane": 1.7, "along b": 3.3, "along [10−1]": 10}, "electron_density_of_states_mass_mₑ": 5.9, "effective_density_of_conduction_states_at_300_K_per_cm3": 3.6e+20, "conduction_bottom_at": "near k = (1, 0.18, 0)", "distance_to_the_next_conduction_band_of_its_spin_eV": 0.15, "hole_mass_mₑ": 11, "hole_masses_by_direction_mₑ": {"along b": 5.0, "at 13° from the normal to the bc plane": 22, "at 13° from c": 32}, "hole_density_of_states_mass_mₑ": 9.5, "effective_density_of_valence_states_at_300_K_per_cm3": 7.3e+20, "valence_top_at": "near k = (0.08, 0.44, 0.47)", "distance_to_the_next_valence_band_of_its_spin_eV": 0.45}, "ground_state": {"method": "r²SCAN+rVV10", "program": "dft", "energy_above_hull_meV_per_atom": 62, "magnetic_order": "antiferromagnetic"}, "notes_on_the_results": {"notes": ["The remaining notes are on the crystal's structure and ground state.", "Where a spin is spread over several atoms, as here, the gap in r²SCAN+rVV10 was typically about half of HSE06's in our tests."], "on_the_method": {"known_error": "We have no test on magnets or on bands as narrow as its electrons' and holes', whose masses depend strongly on the functional, and whose real carriers often hop as small polarons."}}, "run_times": {"this_property": ["r²SCAN+rVV10 single point with band energies, 6 runs (12 atoms, 120 k-points, spin-polarised): from 13 s (bands at 2 k-points) to 99 s (bands at 128 k-points) on 16 vCPUs, summing to 4.5 min.", "BoltzTraP2, band interpolation and Boltzmann transport (12 atoms, 14 bands, 448 irreducible k-points): 7 s on 4 vCPUs (Intel Xeon).", "Together these used 73 vCPU-minutes."]}}